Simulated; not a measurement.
{"step": "AlH(CH3)2Cl* + NiCl* → Al(CH3)2Cl* + NiHCl*", "face": "Ni₂Al₃(10-11)", "about": "Part of a network of reactions for the thermal atomic layer deposition of Ni2Al3 on itself. The slab was cut from the crystal at rev-vdW-DF2's lattice (a = 4.023, c = 4.895 Å), and is 8.5 Å thick, with its lowest 56% of atoms held and Al outermost. In rev-vdW-DF2 it had the lowest surface energy of 27 endings of 9 low-index faces that aren't polar, each in its smallest cell, at chemical potentials midway between those of the film's equilibria with its two neighbouring solids. In rev-vdW-DF2's tests of this slab with Cl, CO and an adatom, a finer k-mesh than the energies' moved an energy of adsorption by up to 0.01 eV (0.9%), a wider cell (where the site was the same) by 0.01 eV (0.9%), and more held layers by 0.04 eV (2.9%), where the percentages are of those energies' mean size.", "method": "Plane-wave PAW DFT in our DFT code. rev-vdW-DF2 made the structures and vibrations, from starts that learned potentials proposed, and r²SCAN+rVV10, optB88-vdW and RPBE are single points on those structures. optB88-vdW is close kin to rev-vdW-DF2, so their agreement shows little, and RPBE has no dispersion, so it binds large fragments too weakly. A star marks what is adsorbed. Each fragment is alone in its cell on a clean face, where a film that grows is crowded and rough. Energies are electronic, with no zero-point energy unless they say so. The slab is Al60Ni30, with its lowest 50 atoms held, in a cell of 1.21 nm² by 27.5 Å, with a dipole correction. Its k-mesh is 2×2 shifted for structures and 3×3 for energies, which are extrapolated from a Gaussian smearing of 0.2 eV. Each energy had a search for lower electronic states. rev-vdW-DF2's also tested for a magnet, and the other methods have spin only where it found one. Wavenumbers are with the slab held still, so by the reduced mass the stretch of a bond to one of its atoms is too low, by up to about half where that atom is much the lighter. Reactants and products are each at their lowest found, and apart, from runs that aren't among those timed here. For a metal complex that any cycle doses, a whole silane, H2, O2, O3 and N2O, that is only among the forms in which it lands from the gas. Atoms count as bonded within 1.22 times the sum of their covalent radii plus 0.1 Å, and hollows of different stacking aren't told apart.", "search": "The learned potential PET-MAD began 18 scans and 40 guesses with the bonds half made, and refined the lowest. Another learned potential climbed from 32 copies of the lowest tops. DFT tried 3 of the lowest paths, and a lower one may exist. Moves between sites and conformers are taken to be faster than the step. One calculator jumped between all these structures, which is the likely cause of any warning on its trajectory's energy.", "known_errors": ["Against 15 barriers of small molecules on Ru, Rh, Ir and NiAl, derived from measurements (three are those of functionals that match molecular beams, one of them RPBE), the mean absolute error was 0.41 eV (46% of the mean size) in rev-vdW-DF2, 0.50 (55%) in r²SCAN+rVV10, 0.35 (39%) in optB88-vdW and 0.16 (18%) in RPBE. On average rev-vdW-DF2 put the 7 from the gas 0.56 eV (77%) too low, the 5 splittings on the surface 0.29 eV (31%) too low and the 3 recombinations 0.28 eV (22%) too high. In rev-vdW-DF2, 29 differences between them of over 0.2 eV (0.87 on average) were 58% off, and 86% had the right sign. So rev-vdW-DF2 missed our pass mark (0.2 eV and 25%, with differences under 50% off and 85% right in sign). RPBE met it. Trends between faces are barely tested. No measured case had a halogen, a precursor or a large ligand, or was on Mo or a silicide.", "In all 26 whole reactions that were checked against tabulated enthalpies (of metal halides, carbonyls and RuO₄), all four methods put the way from the gaseous precursor to the film too far uphill, by a mean 1.6 to 1.9 eV a molecule (47% to 57% of the mean size). Their spread doesn't show this error, and how it's shared among the steps is unknown.", "A random 162 steps were searched again on PET-MAD alone, about three times as hard and from another seed. In rev-vdW-DF2 its top was over 0.1 eV lower (about 14% of a typical barrier) in 24, and that much higher in 11. Only 10 of the lower ones were converged saddles that lead to the products, and those were at most 0.5 eV lower.", "As a test of the program alone, VASP made r²SCAN+rVV10 single points on the same structures for 1099 steps of smaller fragments without spin. Its barriers differed from our DFT code's by a mean 0.004 eV (0.6% of their mean size), and by at most 0.03."], "outcome": "In DFT a rough band between a minimum of the reactants and one of the products showed no saddle above both, so the top is the highest minimum on it.", "top_above_the_reactants_eV": {"rev-vdW-DF2": 0.36, "r²SCAN+rVV10": 0.3, "optB88-vdW": 0.37, "RPBE": 0.54, "range": "0.24 eV, 61% of their mean size (0.07 eV without RPBE)"}, "reaction_energy_eV": {"rev-vdW-DF2": -0.01, "r²SCAN+rVV10": -0.09, "optB88-vdW": 0.06, "RPBE": 0.13, "range": "0.22 eV, of values near zero (0.15 eV without RPBE)", "signs": "differ"}, "rates": {"about": "By transition-state theory, at kT/h over the highest in free energy of the top and the two sides, with no tunnelling, diffusion or count of equivalent paths. Where two fragments meet, a constant is per site, and is to be multiplied by both coverages. The adsorbate's atoms vibrate harmonically on a rigid slab, with imaginary modes and those under 50 cm⁻¹ raised to that, which understates the entropy of what is loosely bound.", "°C": [200, 300, 400], "forward": {"rev-vdW-DF2_zero_point_change_to_the_top_eV": -0.02, "rev-vdW-DF2_prefactor_over_the_top_at_300_°C_per_s": "7.7e+12", "log10_rate_constant_per_s": {"rev-vdW-DF2": [9.2, 9.9, 10.4], "r²SCAN+rVV10": [9.8, 10.4, 10.9], "optB88-vdW": [9.0, 9.8, 10.3], "RPBE": [7.3, 8.3, 9.1], "range": [2.5, 2.1, 1.8], "range_without_RPBE": [0.8, 0.6, 0.6]}}, "backward": {"rev-vdW-DF2_zero_point_change_to_the_top_eV": 0.0, "rev-vdW-DF2_prefactor_over_the_top_at_300_°C_per_s": "1.0e+14", "log10_rate_constant_per_s": {"rev-vdW-DF2": [10.0, 10.7, 11.3], "r²SCAN+rVV10": [9.7, 10.5, 11.1], "optB88-vdW": [10.6, 11.3, 11.8], "RPBE": [9.5, 10.4, 11.0], "range": [1.1, 0.9, 0.8], "range_without_RPBE": [0.9, 0.8, 0.7]}}}, "in_rev-vdW-DF2": {"apart": {"AlH(CH3)2Cl*": "Cl to 1 Al; H to 1 Al", "NiCl*": "Ni to 4 Al; Cl to 1 Al", "Al(CH3)2Cl*": "Al to 2 Al; C to 1 Al; Cl to 1 Al", "NiHCl*": "Ni to 4 Al; Cl to 1 Al; H to 1 Al"}, "along_the_path": {"before": {"eV_against_the_top_on_the_structures_mesh": 0.0, "parting_Al1–H11_Å": 1.69, "forming_H11–Ni12_Å": 3.02, "bonded": "Cl to 1 Al (×2); H to 1 Al; Ni to 4 Al"}, "top": {"eV_against_the_top_on_the_structures_mesh": 0.0, "parting_Al1–H11_Å": 1.69, "forming_H11–Ni12_Å": 3.02, "bonded": "Cl to 1 Al (×2); H to 1 Al; Ni to 4 Al"}, "after": {"eV_against_the_top_on_the_structures_mesh": -0.39, "parting_Al1–H11_Å": 2.74, "forming_H11–Ni12_Å": 1.6, "bonded": "Al to 1 Al; Cl to 1 Al (×2); H to 1 Al; Ni to 4 Al"}}, "at_the_top": {"bonds_to_the_slab_Å": {"Cl10–Al(s)": [2.44], "H11–Al(s)": [1.8], "Ni12–Al(s)": [2.38, 2.39, 2.42, 2.42], "Cl13–Al(s)": [2.3]}, "own_bonds_Å": {"Al1–C2": 1.97, "Al1–C6": 1.95, "Al1–Cl10": 2.3, "Al1–H11": 1.69, "Ni12–Cl13": 2.4}, "bader_charge_e": -3.02, "bader_charges_e": {"Al1": 2.28, "C2": -0.72, "C6": -0.72, "Cl10": -0.88, "Ni12": -1.38, "Cl13": -0.76}, "work_function_eV": {"clean": 3.87, "with_it": 4.03}, "largest_move_of_a_slab_atom_Å": 0.36, "wavenumbers_cm-1": "43 52 61 66 71 86 102 123 139 148 156 161 174 193 201 243 253 312 511 567 603 612 670 686 705 853 1141 1184 1387 1399 1400 1409 1634 2747 2844 2930 2989 3004 3007", "structure_Å": "Al1 0.00 0.00 3.22; C2 0.80 1.74 3.66; H3 0.34 2.54 3.02; H4 1.90 1.69 3.47; H5 0.72 2.13 4.69; C6 0.04 -1.64 4.27; H7 1.07 -1.93 4.52; H8 -0.51 -1.52 5.22; H9 -0.42 -2.49 3.73; Cl10 -2.16 0.38 2.50; H11 0.62 -0.30 1.67; Ni12 1.68 2.53 1.52; Cl13 2.86 4.40 2.45; Al(s) -2.22 -0.07 0.11; Al(s) 0.72 0.74 0.21; Al(s) 0.08 3.38 -0.03; Al(s) 3.26 1.50 -0.01; Al(s) 2.71 4.19 0.16"}}, "notes": ["Another path has a saddle in rev-vdW-DF2, at +0.73 eV from this top."], "run_times": ["a search for a fragment's poses with the learned potential PET-MAD (101 atoms): 933 s on 16 vCPUs (Intel Xeon).", "a search for a step's saddles with the learned potential PET-MAD (103 atoms): 2,692 s on 16 vCPUs (AMD EPYC).", "rev-vdW-DF2 search for a saddle and its ends in our DFT code, with the learned potential PET-MAD choosing the steps, 2 runs (103 atoms): 604 to 5,966 s each on 16 vCPUs (AMD EPYC, Intel Xeon).", "rev-vdW-DF2 relaxation of a slab in our DFT code (90 atoms): 31 s on 16 vCPUs (AMD EPYC).", "rev-vdW-DF2 single point on a slab in our DFT code, with a search for lower electronic states, 3 runs (90 to 103 atoms): 22 to 587 s each on 16 vCPUs (AMD EPYC, Intel Xeon).", "r²SCAN+rVV10 single point on a slab in our DFT code, with a search for lower electronic states, 2 runs (90 to 103 atoms): 209 to 647 s each on 16 vCPUs (Intel Xeon).", "optB88-vdW single point on a slab in our DFT code, with a search for lower electronic states, 2 runs (90 to 103 atoms): 54 to 123 s each on 16 vCPUs (AMD EPYC, Intel Xeon).", "RPBE single point on a slab in our DFT code, with a search for lower electronic states, 2 runs (90 to 103 atoms): 35 to 205 s each on 16 vCPUs (AMD EPYC, Intel Xeon).", "searches for saddles and their ends with a learned potential, and not DFT (103 atoms): 29 s on one shared H100.", "rev-vdW-DF2 force constants of an adsorbate by finite differences in our DFT code, 3 runs (103 atoms): 434 to 857 s each on 16 vCPUs (AMD EPYC, Intel Xeon)."]}